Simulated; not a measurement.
{"formula": "Sr4CuTi3O12", "space_group": "Im-3m", "property": "magnetic ordering temperature, exchange couplings and magnons", "method": {"name": "r²SCAN linear response, with a classical Monte Carlo", "program": "The DFT code and UppASD 6.0.2"}, "notes": ["These values belong to the calculated collinear order, which may well not be the real one, and another order would have others.", "The spins are turned slightly, with all the electrons free to relax, and the energy is mapped on E = −Σ J e·e over pairs of unit vectors, so a positive J favours parallel spins.", "The model leaves out anisotropy, which can hold a collinear order against a small gain.", "The Curie–Weiss temperature is much rougher than an ordering temperature, and can have the wrong sign where couplings compete.", "A coupling's neighbours are the number of such pairs that an atom of its first site has, on average.", "The remaining notes are on the crystal's structure and ground state.", "Without a U, r²SCAN can turn an insulating oxide or halide with moments into a metal.", "r²SCAN can give a metal moments that are too large, or that the real one lacks, and can choose the wrong order."], "caution": "Some of these results are doubtful; see the notes after them.", "values": {"curie_temperature_K": null, "mean_field_temperature_K": null, "curie_weiss_temperature_K": 144, "model_keeps_the_order": false, "magnon_bandwidth_meV": null, "mean_spins_with_what_they_induce_μB": {"Cu": 1.47}, "chief_couplings": [{"pair": "Cu–Cu", "distance_Å": 6.74, "neighbours": 8, "J_meV": 0.01}, {"pair": "Cu–Cu", "distance_Å": 7.78, "neighbours": 6, "J_meV": 12.3}, {"pair": "Cu–Cu", "distance_Å": 11.0, "neighbours": 12, "J_meV": -1.7}, {"pair": "Cu–Cu", "distance_Å": 15.56, "neighbours": 6, "J_meV": -4.4}, {"pair": "Cu–Cu", "distance_Å": 17.39, "neighbours": 24, "J_meV": 0.28}]}, "structure": {"cell": {"a": 7.778}, "sites": [["Sr", "8c", 0.25, 0.25, 0.25], ["Cu", "2a", 0, 0, 0], ["Ti", "6b", 0, 0.5, 0.5], ["O", "12d", 0.25, 0, 0.5], ["O", "12e", 0.2504, 0, 0]], "relaxed_in": "r²SCAN", "starting_structure": "a calculated one from the Alexandria database"}, "ground_state": {"method": "r²SCAN", "program": "dft", "energy_above_hull_meV_per_atom": 56, "magnetic_order": "ferromagnetic", "kind_of_order_is_decided_in_this_method": false}, "notes_on_the_results": {"notes": ["An oxide or a halide without a gap is often a false metal, whose couplings can be far from the real crystal's.", "In this calculation it is a metal.", "All of one atom's couplings add up to: Cu +37.1 meV. The model fades them out between 12 and 24 Å, and each sum is of the faded ones, though the chief couplings are given whole.", "Cooled in UppASD, the model ends in a spiral with a period of about 32 Å, 2.7 meV per spin below this order. That gain is 12.6% of the cooled state's energy. In that state the Cu–Cu pairs at 7.78 Å that are parallel in this order have a mean cosine of +0.64, and the Cu–Cu pairs at 15.56 Å that are parallel in this order have a mean cosine of −0.19.", "In a classical Monte Carlo (UppASD) the cooled state orders at 54 K, against 161 K in mean field. Since that state isn't the collinear order that was calculated, neither of its temperatures is given as a value. Couplings from small turns may not hold so far from the calculated order, so they suggest only that turning some spins would lower it.", "The response is on a k-mesh of 512 points, with a smearing of 0.1 eV.", "A metal's distant couplings converge slowly. In our test on 142 metals of up to 16 atoms, by the force theorem, a k-mesh 1.5 times as fine, with the couplings faded out by 36 Å, changed the mean-field temperature by a median 1%. It changed those stiffnesses and magnon speeds that we would give as values by a median 3%, and one in ten by over 14%, and it reversed the order's stability against small turns in 9 of the metals.", "The remaining notes are on the crystal's structure and ground state.", "The magnetic order is undecided, since the lowest states are too close to rank with confidence.", "The ground state's Fermi level lies about 1.5 eV below a gap of about 1.4 eV, with 3 holes between them for every 20 atoms."]}, "run_times": {"this_property": ["r²SCAN single point (20 atoms, 4×4×4 k-mesh, spin-polarised, light settings): 21 s on 4 vCPUs (Intel Xeon).", "r²SCAN single point with exchange couplings (20 atoms, 8×8×8 k-mesh, spin-polarised): 8.4 min on 8 vCPUs (Intel Xeon).", "UppASD, classical Heisenberg Monte Carlo temperature scan with the model's ground state (1 spin and 129 couplings per cell, supercells of some thousands of spins): 2.7 min on 2 vCPUs (AMD EPYC).", "Together these used 74 vCPU-minutes."]}}